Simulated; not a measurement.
{"formula": "Pt2PdAl", "space_group": "P4/mbm", "property": "Bader charges", "method": {"name": "r²SCAN, with Bader's analysis of the density", "program": "our DFT code", "known_error": "In our tests on over 100 crystals, our DFT code's and VASP's mean charges of an element differed by 0.01 e in the median, and by about 0.3 e at most, in perchlorates, where our DFT code's match a calculation with all the electrons."}, "notes": ["A Bader charge is not an oxidation state: in a salt it's usually smaller, and in an alloy it also counts how the atoms share the space.", "Our own script averages the atoms' charges, and gives any maximum of the density on a bond between two like atoms of a non-metal or metalloid to those atoms.", "Electrons between the atoms, as in an electride, count as an atom's unless the density has a maximum there.", "The values leave out spin–orbit coupling."], "values": {"mean_charges_e": {"Pt": -0.84, "Pd": -0.46, "Al": 2.14}, "mean_basin_volumes_Å3": {"Pt": 18.7, "Pd": 16.7, "Al": 5.2}}, "structure": {"cell": {"a": 5.37, "c": 4.104}, "sites": [["Pt", "4g", 0.1906, 0.6906, 0], ["Pd", "2b", 0, 0, 0.5], ["Al", "2c", 0, 0.5, 0.5]], "relaxed_in": "r²SCAN", "starting_structure": "a calculated one from the Alexandria database"}, "ground_state": {"method": "r²SCAN", "program": "our DFT code", "energy_above_hull_meV_per_atom": 20, "magnetic_order": "none"}, "notes_on_the_results": {"notes": ["The remaining notes are on the crystal's structure and ground state.", "Another structure of this formula, one from Alexandria in space group Fmmm, lies 16 meV per atom below the crystal."]}, "run_times": {"this_property": ["Our DFT code, r²SCAN single point with Bader charges (8 atoms, 768 k-points): 26 s on 4 vCPUs (AMD EPYC)."]}}